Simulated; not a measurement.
{"formula": "CsTl2UBr6", "space_group": "P2_1/c", "property": "magnetic ground state among collinear orders", "method": {"name": "r²SCAN+U (U = 1 eV on uranium)", "program": "dft", "known_error": "On oxides and halides of Ce and uranium we have tested it on only two measured magnets, which are too few to give its error."}, "notes": ["The moments are spins alone, and a site's is that within a sphere whose radius is about 0.4 of its atom's shortest bond.", "The values with spin–orbit coupling rest on a further run, with no atom moved and the spins started along c. All the others leave it out. A small change in an actinide's spin doesn't show that the coupling matters little.", "The moments on uranium are the spins alone, without the orbital moment, which opposes the spin and is usually as large or larger. The real moments on uranium, and their order, may be quite different, or they may vanish.", "This is the lowest state found from seven collinear starts.", "In our tests on UO₂, CeO₂ and CeF₃, the gap in r²SCAN+U was about 1 to 3 eV too narrow (against the measured gaps in Chen and Kaltsoyannis, J. Phys. Chem. C 126, 11426, 2022; Lukens et al., Chemical Science, 2023; and Itoh et al., Journal of Luminescence, 2009).", "With spin–orbit coupling a gap in r²SCAN+U is usually too narrow, so it needn't be nearer the real one than the gap without."], "caution": "Some of these results are doubtful; see the notes after them.", "structure": {"cell": {"a": 7.853, "b": 9.182, "c": 13.383, "beta": 121.4}, "sites": [["Cs", "2a", 0, 0, 0], ["Tl", "4e", 0.1999, 0.0619, 0.7223], ["U", "2d", 0.5, 0, 0.5], ["Br", "4e", 0.1499, 0.1535, 0.4683], ["Br", "4e", 0.2346, 0.7495, 0.8836], ["Br", "4e", 0.4331, 0.1105, 0.2771]], "relaxed_in": "r²SCAN+U (U = 1 eV on uranium)", "starting_structure": "a calculated one from the Alexandria database"}, "values": {"magnetic_order": "ferromagnetic", "kind_of_order_is_decided_in_this_method": false, "net_moment_μB_per_formula_unit": 3.0, "magnetisation_T": 0.085, "site_moments_μB": {"U": 2.78}, "with_spin_orbit": {"sizes_of_spin_moments_μB": {"U": 2.67}, "net_spin_moment_μB_per_formula_unit": 2.9}, "without_it_on_the_same_k_points": {"sizes_of_spin_moments_μB": {"U": 2.78}, "net_spin_moment_μB_per_formula_unit": 3.0}}, "ground_state": {"method": "r²SCAN+U", "program": "dft", "energy_above_hull_meV_per_atom": 30}, "notes_on_the_results": {"notes": ["The magnetic order is undecided, since the lowest states are too close to rank with confidence. One of them has opposed spins and no net moment, and the values are for another. The spins lie 7.9 Å or more apart and hardly couple, so they would be paramagnetic at all but the lowest temperatures.", "The electrons with a U may settle in several states, and this is the lowest that a search found in this cell."]}}